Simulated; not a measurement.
{"formula": "CsRb2CdH5", "space_group": "I4/mcm", "property": "point defect", "of": {"defect": "Ba on Cs's site"}, "method": {"name": "r²SCAN supercell at one k-point, searched from several starting structures in PBEsol, corrected for its size, and set against HSE06's band edges", "program": "VASP 6.6.1, with our DFT code for the band edges and the permittivity, and pydefect 0.10.1 for the correction"}, "notes": ["Charges from +1 to −1 were calculated, in a supercell of 72 atoms whose images lie 11.4 Å apart. There, at one mean-value k-point, away from Γ, VASP relaxed twelve defect structures with PBEsol, and then, with r²SCAN, the best at each charge that the defect held. A relaxation stops, often at its first step in the second functional, once it is predicted to gain under 4 meV more in the first or 8 meV in the second, and that gain is counted. One that runs out of steps may have up to 50 meV left. The size correction (after Kumagai and Oba) uses a static permittivity of 7.4 to 8.1 by axis.", "The remaining notes are on the crystal's structure and ground state.", "The gap in r²SCAN is typically 20 to 30% too narrow, by our tests."], "caution": "Some of these results are doubtful; see the notes after them.", "structure": {"cell": {"a": 8.079, "c": 12.334}, "sites": [["Cs", "4a", 0, 0, 0.25], ["Rb", "8h", 0.1804, 0.6804, 0], ["Cd", "4b", 0, 0.5, 0.25], ["H", "4c", 0, 0, 0], ["H", "16l", 0.1269, 0.6269, 0.3413]], "relaxed_in": "r²SCAN", "starting_structure": "a calculated one from the Alexandria database"}, "values": {"host_band_gap_eV": 3.79, "stable_charges": [1, 0], "transition_levels": [{"charges": "+1/0", "above_valence_band_eV": 3.44, "below_conduction_band_eV": 0.34}], "formation_energy_with_fermi_level_at_valence_band_top_eV": {"+1": -1.59, "0": 1.85, "-1": 6.02}, "formation_energy_with_fermi_level_in_mid_gap_eV": 0.3, "growth_for_these_energies": {"chemical_potentials_from_elements_at_0_K_eV": {"Ba": -1.43, "Cs": -0.24}, "in_equilibrium_with": ["solid Cs₃CdH₅ from the Materials Project", "solid BaCd₁₁ from the Materials Project", "solid Rb₃Cd₁₆ (structure by analogy)", "solid RbH from the Materials Project"]}, "unpaired_electrons": {"+1": 0, "0": 1}, "capture_of_a_carrier": {"charge_before": 0, "captures": "hole", "zero_phonon_line_eV": 3.44, "relaxation_energy_eV": 0.44, "mean_phonon_energy_meV": 59, "huang_rhys_factor": null, "classical_barrier_to_nonradiative_capture_eV": 5.07, "emission_peak_if_radiative_eV": 3.0, "emission_width_at_300_K_eV": 0.42}}, "ground_state": {"method": "r²SCAN", "program": "our DFT code", "energy_above_hull_meV_per_atom": 0, "magnetic_order": "none"}, "notes_on_the_results": {"notes": ["Aligned by the mean electrostatic potential, HSE06's valence-band top lies 0.46 eV below r²SCAN's, and its conduction-band bottom 0.16 eV above r²SCAN's, whose gap is 3.16 eV with the supercell's settings. Unless it is said below, a deep level stays put while those edges move, so its depth changes by that edge's shift.", "No negative state was found to be stable in the gap (though the crossing (0/−1) lies only 0.38 eV inside the conduction band).", "At a charge of +1, it has 10 H at 2.74 to 3.06 Å, where Cs had 10 H at 3.08 to 3.38 Å. At a charge of 0, with one unpaired electron and 30% of the atoms' spin on one Ba, it has 9 H at 2.78 to 3.41 Å, where Cs had 10 H at 3.08 to 3.38 Å (of which 1 H is now 3.95 Å away).", "By these energies the crystal can't form from H₂ at 1000 K and 1 bar (−0.71 eV for H), so the growth that needs the least of that gas is taken, whether or not it is the best.", "At a charge of 0 the defect can capture a hole from the valence-band top, which frees 3.44 eV. The atoms then move, by 3.9 amu^½ Å in mass-weighted distance, and give 0.44 eV to phonons, so the emission peaks at 3.00 eV. Of that relaxation, 0.30 eV is the correction for the cell's size, mostly for the ions' polarisation beyond it. The motion and its forces are only those within the cell. By the forces that set off that motion, the phonons' mean energy is 59 meV, and so the Huang–Rhys factor is 7.5. That makes the band 0.38 eV wide at half its height in the cold, and 0.42 eV at 300 K. The two states' parabolas cross 5.1 eV up, which is the classical barrier to capture without light. Any error in HSE06's gap passes into these energies. Stiff modes rule the phonons' mean energy, and far softer ones the atoms' motion, so that Huang–Rhys factor can't be trusted. The hole is taken from its band's edge, though by this method it first traps itself in this crystal, by 0.23 eV, which would lower the zero-phonon line by as much. In our tests in GaN, this method's emission peaks were 0.15 to 0.9 eV too low.", "At a charge of −1 the extra electrons spread widely from each of the search's usual starting structures that settled in PBEsol, whose conduction band lies too low. So four distorted starting structures were relaxed again at a k-point where that band lies 0.38 eV higher. The lowest structure that kept those electrons localised gave no such state back at the usual k-point, with its atoms held. A DX centre isn't ruled out.", "With the Fermi level less than 1.59 eV above the valence-band top its energy is below zero, so it would form until it had pushed the Fermi level back.", "At a charge of −1, where it isn't stable, the last carriers may be the band's own, which only so small a cell holds near the defect. Only the nearest neighbours are listed, so longer bonds may be left out. HSE06 often makes so wide a gap too narrow, by a few tenths of an eV or, in the widest, by over 2 eV, so levels may lie further from one edge or both than is given, and one just inside the true gap may be missed. The edges' error also passes into the formation energies of charged states, and of those with a shallow or localised carrier."], "on_the_method": {"known_error": "Twenty donors' levels were 0.15 eV from measured ones on average, but the seven deeper than 0.1 eV were 0.4 off and the worst 1.4; formation energies were 0.5 eV off for Schottky and Frenkel pairs, nearly all in halides, and a like calculation of neutral oxygen vacancies was 0.8 eV off."}}, "run_times": {"this_property": ["Our DFT code, r²SCAN single point (18 atoms, 3×3×3 k-mesh): 7 s on 4 vCPUs (Intel Xeon).", "Our DFT code, HSE06 single point with band energies (18 atoms, 16 k-points, bands at 1 k-point): 44 s on 16 vCPUs (Intel Xeon).", "Our DFT code, r²SCAN single point with band energies (18 atoms, 75 k-points, bands at 4 k-points): 11 s on 4 vCPUs (Intel Xeon).", "Our DFT code, r²SCAN DFPT Γ-point phonons, permittivity and Born charges with their ground state (18 atoms, 3×3×3 k-mesh, further k-points of its own for the field's response): 42 s on 16 vCPUs (Intel Xeon).", "pydefect, finite-size charge corrections, 14 runs: 1 to 2 s each on 4 vCPUs (AMD EPYC), summing to 24 s.", "Its runs, timed or not, include those on the perfect crystal, and any on an element, but not those behind its hull of competing phases."]}}